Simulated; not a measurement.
{"material": "amorphous In₅₄Zn₃₄Si₆Sn₆ oxide", "nominal_atomic_percent": {"In": 22.59, "O": 58.16, "Si": 2.51, "Sn": 2.51, "Zn": 14.23}, "how_its_cells_were_made": "The learned potential PET-MAD-S 1.6 cooled 6 melts of about 99 atoms (starting temperature 2900 to 3300 K) at 63 to 200 K/ps, with its pressure corrected to DFT's, to 45% of their starting temperature, and then to 300 K in a few ps. VASP, in r²SCAN+rVV10 without spin, then relaxed each glass's atoms and volume at 0 K. Springs kept the hot anions from pairing. So fast a quench leaves more disorder than a real glass has, and the composition may really crystallise or unmix.", "cell": "Number 3 of 6. One cell's values scatter about the glass's.", "atoms_in_the_cell": {"In": 22, "O": 57, "Si": 2, "Sn": 3, "Zn": 14}, "structure": {"method": "A learned potential's quench, last relaxed in r²SCAN+rVV10 by our DFT code.", "cubic_cell_side_angstrom": 10.748, "positions_angstrom": {"In": [[6.72, 9.08, 4.74], [2.45, 6.04, 10.28], [0.53, 1.17, 2.13], [1.37, 7.63, 7.18], [5.83, 1.44, 8.85], [9.36, 6.42, 6.46], [4.2, 6.83, 4.9], [9.88, 6.68, 9.59], [4.7, 8.93, 7.96], [2.7, 2.76, 10.05], [7.55, 8.41, 1.74], [5.03, 3.54, 3.68], [5.02, 9.84, 0.24], [10.35, 9.22, 4.29], [2.26, 0.47, 7.38], [1.03, 5.46, 4.96], [4.84, 6.59, 1.88], [7.92, 3.73, 8.98], [6.08, 6.2, 9.82], [8.05, 9.22, 8.8], [10.52, 1.2, 9.61], [4.05, 5.04, 7.64]], "O": [[1.33, 9.65, 0.52], [1.02, 2.29, 0.48], [6.05, 7.52, 3.35], [9.68, 5.13, 4.78], [0.24, 7.53, 5.42], [8.54, 2.41, 5.26], [9.51, 7.95, 7.98], [4.39, 1.66, 10.35], [1.23, 10.34, 3.27], [3.75, 10.11, 1.83], [2.9, 8.22, 3.99], [6.61, 7.68, 8.41], [5.99, 5.06, 0.98], [9.7, 0.51, 0.86], [7.02, 4.39, 4.01], [9.95, 3.24, 9.26], [4.1, 6.74, 8.96], [8.17, 5.51, 10.1], [0.2, 8.17, 2.38], [0.35, 5.66, 0.21], [0.39, 2.28, 3.85], [2.7, 9.22, 6.8], [5.87, 7.85, 0.5], [1.45, 2.04, 8.43], [5.69, 2.27, 2.23], [0.18, 5.73, 7.72], [10.26, 10.6, 5.84], [8.54, 6.5, 2.15], [6.16, 10.14, 9.24], [8.97, 0.37, 8.47], [3.42, 9.47, 9.61], [0.96, 10.27, 8.83], [4.03, 5.36, 3.38], [2.99, 7.27, 1.17], [2.44, 4.46, 8.79], [8.43, 9.36, 3.45], [2.37, 1.02, 5.39], [7.27, 2.27, 7.5], [5.03, 10.44, 4.4], [7.92, 4.98, 7.18], [5.38, 5.32, 6.07], [3.3, 4.34, 0.62], [1.38, 7.75, 9.35], [6.68, 10.43, 1.48], [4.4, 0.5, 7.53], [5.36, 2.67, 5.54], [1.01, 5.21, 2.95], [7.12, 2.34, 10.39], [5.63, 4.24, 8.91], [7.83, 7.35, 5.43], [2.65, 6.16, 6.22], [1.5, 3.54, 5.84], [8.86, 8.43, 10.67], [2.92, 2.84, 3.58], [9.1, 3.37, 1.81], [7.11, 10.44, 6.33], [5.23, 8.19, 6.09]], "Si": [[1.8, 2.4, 4.7], [1.82, 9.28, 9.77]], "Sn": [[8.7, 0.85, 6.51], [7.04, 3.68, 5.92], [2.21, 8.83, 2.23]], "Zn": [[2.52, 4.35, 2.33], [6.56, 6.72, 6.77], [3.15, 9.94, 4.86], [10.49, 6.31, 2.09], [5.15, 0.51, 2.68], [10.16, 9.33, 0.98], [9.45, 3.46, 3.79], [10.41, 3.82, 0.41], [7.88, 4.81, 1.34], [5.41, 3.21, 0.5], [5.42, 0.81, 5.91], [0.77, 3.85, 7.83], [7.76, 6.17, 3.9], [7.81, 1.27, 1.08]]}}, "density": {"method": "The volume that VASP's r²SCAN+rVV10 gave after the learned potential's quench.", "known_error": "It was 4% from the measured density (root mean square) in 45 oxide glasses and dense films.", "g_per_cm3": 6.37}, "thermal_conductivity": {"method": "Calculated by the harmonic theory of Allen and Feldman, in r²SCAN+rVV10 without spin, by our plane-wave PAW DFT code. That relaxed the cell's atoms again at its volume, to 0.003 eV/Å, and found its force constants by perturbation theory, at 500 eV and Γ. They were interpolated to 4×4×4 wavevectors, with the long-ranged forces of the Born charges. A mode's diffusivity sums its couplings to the others by the heat flux, and we gave that sum's delta function a Gaussian's standard deviation of 1 meV, which is four spacings of the lower half of the modes. The modes have Bose–Einstein statistics, and the structure is frozen at every temperature. Anharmonicity, the long free paths of sound waves, any electrons' heat and a film's interfaces are left out.", "known_error": "It usually reads low, and it failed its check on films. For about 55 bulk oxide glasses at room temperature, it gave a median 0.8 of the measured value, and 0.65 to 1.1 for eight in ten. About a quarter of those were measured as diffusivities, which we multiplied by our own heat capacities. For 19 oxide and nitride films the median was 0.8 too, but that range was 0.5 to 1.6, and it predicted the changes between one laboratory's films no better than assuming none. In–Zn and In–Ga–Zn oxides read 0.45 to 0.75, and no oxide of Hf or Zr could be checked. Other temperatures are nearly unchecked, and the cold values can be much lower still, as Si₃N₄'s was at 100 K.", "at_300_k_w_per_m_k": 0.748, "along_x_y_and_z_at_300_k_w_per_m_k": [0.736, 0.754, 0.753], "by_temperature_w_per_m_k": {"100 K": 0.43, "150 K": 0.56, "200 K": 0.648, "250 K": 0.707, "300 K": 0.748, "400 K": 0.796, "500 K": 0.821, "600 K": 0.836}}, "dielectric_response": {"method": "Perturbation theory in r²SCAN+rVV10 by our DFT code, on a shifted 2×2×2 mesh, with the ions' part from the harmonic modes at Γ. One soft mode can dominate that part in a cell.", "known_error": "These weren't themselves checked against measurements. In 356 oxide cells both constants were a median 2% above those of a method in VASP, whose static constant erred by about 25% against measured oxides. That one was 1.6 to 1.8 times too high for five of nine films with much La or Zr, and only 0.4 to 0.6 of the four highest measured constants, those of Nb₂O₅, SrTa₂O₆, LaLuO₃ and a bismuth borate.", "electronic_dielectric_constant": 4.31, "static_dielectric_constant": 16.0, "mean_born_charges_e": {"In": 3.24, "O": -2.11, "Si": 3.36, "Sn": 3.89, "Zn": 2.16}}, "notes_on_the_results": {"remarks": ["1 of the 6 melts showed Bragg peaks at first, and ended amorphous only when cooled again, faster."]}, "run_times": ["r²SCAN+rVV10 relaxation, perturbation theory with a field and Allen–Feldman sums in our DFT code (98 atoms): 592 s on 16 vCPUs (AMD EPYC)."]}